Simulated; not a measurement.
{"formula": "UMoO4", "space_group": "Cmmm", "property": "relaxed structure and formation energy", "method": {"name": "r²SCAN+U (U = 1 eV on uranium and 2.7 eV on Mo)", "program": "dft", "known_error": "On oxides and halides of Ce and uranium in our tests, it missed measured formation enthalpies by 0.04 eV per atom on average."}, "notes": ["A learned potential took the relaxation's first steps, and DFT finished it. No distortion of lower symmetry was looked for, except any that an order of spins or orbitals brings, so the crystal may be unstable against one.", "The values with spin–orbit coupling rest on a further run, with no atom moved and the spins started along c. All the others leave it out.", "The hull is built from a list of measured and predicted phases of these elements, in the same method. Most of those were relaxed by a learned potential and then loosely by DFT, which in a few left the potential's cell as it was.", "The energies of the metals with a U, and of O₂, F₂ and Cl₂, each have a shift that is fitted to measured formation enthalpies.", "A label such as O1 counts that element's sites, in the structure's order.", "The formation energy is relative to uranium's fitted energy, Mo's fitted energy and O₂'s fitted energy.", "The moments on uranium are the spins alone, without the orbital moment, which opposes the spin and is usually as large or larger. The real moments on uranium, and their order, may be quite different, or they may vanish.", "Uranium has no stable isotope, so this crystal is radioactive.", "The formation energy isn't corrected for spin–orbit coupling.", "The gap in r²SCAN+U may be too narrow, but a U on Mo or W can also open a gap in a crystal that is really a metal.", "r²SCAN+U can choose the wrong magnetic order, or give one to a crystal that really has none."], "caution": "Some of these results are doubtful; see the notes after them.", "values": {"formation_energy_eV_per_atom": -2.859, "energy_above_hull_meV_per_atom": 18, "band_gap_eV": 1.01, "gap_is_direct": false, "least_direct_gap_eV": 1.16, "density_g_per_cm3": 8.14, "volume_Å3_per_atom": 13.54, "magnetic_order": "ferromagnetic", "kind_of_order_is_decided_in_this_method": true, "net_moment_μB_per_formula_unit": 4.0, "band_gap_with_spin_orbit_eV": 1.07, "dimensions_of_bonding": 3, "is_polar": false, "nearest_neighbours_Å": {"Mo–O": 2.11, "U–O": 2.11}, "neighbours": {"U": "6 O (2 at 2.11 and 4 at 2.19 Å) [UO₆ octahedron, angles 75 to 105°]", "Mo": "6 O (2 at 2.11 and 4 at 2.16 Å) [MoO₆ octahedron, angles 73 to 107°]", "O1": "1 U at 2.11 Å and 2 Mo at 2.16 Å", "O2": "1 Mo at 2.11 Å and 2 U at 2.19 Å"}, "shortest_distances_of_other_pairs_Å": {"U–U": 3.47, "Mo–Mo": 3.47, "U–Mo": 3.82}, "lowest_mixture_of_other_formulas": [{"formula": "MoO2", "space_group": "P4_2/mnm", "share_of_atoms": 0.5, "formation_energy_eV_per_atom": -2.052, "structure_is_from": "the Materials Project"}, {"formula": "UO2", "space_group": "Cmce", "share_of_atoms": 0.5, "formation_energy_eV_per_atom": -3.696, "structure_is_from": "our own calculations"}], "energy_above_that_mixture_meV_per_atom": 16}, "structure": {"cell": {"a": 6.799, "b": 6.878, "c": 3.474}, "sites": [["U", "2a", 0, 0, 0], ["Mo", "2c", 0.5, 0, 0.5], ["O", "4g", 0.3102, 0, 0], ["O", "4j", 0, 0.1932, 0.5]], "relaxed_in": "r²SCAN+U (U = 1 eV on uranium and 2.7 eV on Mo)", "before_relaxation": {"source": "a calculated one from the Alexandria database", "space_group": "Cmmm", "cell": {"a": 6.888, "b": 6.981, "c": 3.485}, "sites": [["U", "2a", 0, 0, 0], ["Mo", "2c", 0.5, 0, 0.5], ["O", "4g", 0.3071, 0, 0], ["O", "4j", 0, 0.1913, 0.5]]}}, "notes_on_the_results": {"notes": ["Through its 6 O, U shares edges with 2 U, and corners with 8 Mo. Through its 6 O, Mo shares edges with 2 Mo, and corners with 8 U.", "The crystal lies 18 meV per atom above another structure of this formula, one built by analogy with a form of CrUO₄, in space group Pbcn. That structure has a formation energy of −2.877 eV per atom and 13.4 Å³ per atom, and is listed with 24 atoms in its primitive cell. On its own mesh of k-points, that structure's gap is 1.9 eV in r²SCAN+U (a full calculation may find another magnetic order, and a gap that differs by about 1 eV).", "Occupations of the f and d shells' natural orbitals, out of 1 for each spin, with U = 2.7 eV on Mo and 1 eV on uranium: U, majority 1.00, 0.29, 0.25, 0.17, 0.10, 0.08, 0.07 and minority 0.19, 0.17, 0.12, 0.07 × 2, 0.06, 0.01; Mo, majority 0.98, 0.97, 0.96, 0.30, 0.28 and minority 0.25, 0.24, 0.10, 0.09, 0.08. These 5f orbitals are found without spin–orbit coupling, which would mix them, so the real states are combinations of them.", "The electrons with a U may settle in several states, and this is the lowest that a search found in this cell.", "The band gap is indirect, from the zone-boundary point k = (0, 1, 0) to the zone-boundary point k = (0, 0, 0.5). Both edges of the gap belong to the majority spin. The least direct gap within one spin lies at the zone-boundary point k = (0, 1, 0.5). Here k is in the reciprocal axes of the conventional cell.", "A U works against bonds between atoms of Mo or W, and favours moments in their place. In our tests the U stretched the Mo–Mo pairs of four halides 0.6 to 0.7 Å beyond their measured lengths, which r²SCAN alone missed by 0.2 to 0.3. It stretched two other crystals' by 0.2, and left several as they were. In this crystal, atoms of Mo or W have moments, and their polyhedra share edges or faces. Not all such neighbours really bond. But if these do, their moments, their couplings and the gap may be false, and a form with shorter bonds may be more stable. An oxide may also seem much more stable than it is: of 36 with such moments, the U lowered the energy above the hull in 28, and by over 100 meV per atom in 11."]}, "run_times": {"relaxation_and_ground_state": ["The learned potential PET-OMat, first guess at the structure, which DFT may not use (6 atoms): 11 s on 4 vCPUs (AMD EPYC).", "r²SCAN+U single point, 15 runs: from 7 s (6 atoms, 64 k-points, spin-polarised, light settings) to 67 s (12 atoms, 224 k-points, spin-polarised) on 4 vCPUs (Intel Xeon), summing to 5.9 min.", "r²SCAN+U single point (24 atoms, 112 k-points, spin-polarised): 52 s on 16 vCPUs (Intel Xeon).", "r²SCAN+U search for the lowest filling of the orbitals, 2 runs (6 atoms, 45 k-points, spin-polarised, light settings): 9 to 11 s each on 4 vCPUs (Intel Xeon).", "r²SCAN+U relaxation (6 atoms, 120 k-points, spin-polarised, 7 steps): 81 s on 4 vCPUs (Intel Xeon).", "r²SCAN+U relaxation, 2 runs (spin-polarised, 5 steps): 1.7 min (12 atoms, 224 k-points) and 1.8 min (24 atoms, 112 k-points) on 16 vCPUs (Intel Xeon).", "r²SCAN+U single point with band energies, 3 runs (6 atoms, spin-polarised): from 13 s (64 k-points, bands at 14 k-points) to 52 s (448 k-points, bands at 116 k-points) on 4 vCPUs (Intel Xeon), summing to 1.8 min.", "r²SCAN+U+SOC single point with band energies (6 atoms, 64 k-points, bands at 14 k-points): 82 s on 4 vCPUs (Intel Xeon).", "Together these used 1.9 vCPU-hours."]}}